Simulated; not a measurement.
{"formula": "LiZnBO3", "space_group": "P-1", "property": "band gap", "method": {"name": "HSE06, without phonons or spin–orbit coupling, but for the values that name the coupling", "program": "dft"}, "notes": ["Coordinates of k are in the reciprocal axes of the conventional cell."], "structure": {"cell": {"a": 5.06, "b": 6.006, "c": 7.989, "alpha": 103.46, "beta": 89.96, "gamma": 90.47}, "sites": [["Li", "2i", 0.1733, 0.2723, 0.1029], ["Li", "2i", 0.1774, 0.9693, 0.7738], ["Zn", "2i", 0.322, 0.1551, 0.4204], ["Zn", "2i", 0.3426, 0.4618, 0.7829], ["B", "2i", 0.1737, 0.6641, 0.4133], ["B", "2i", 0.3341, 0.8368, 0.0759], ["O", "2i", 0.0983, 0.3253, 0.5988], ["O", "2i", 0.2007, 0.9965, 0.1973], ["O", "2i", 0.2004, 0.7343, 0.9273], ["O", "2i", 0.3, 0.8345, 0.5346], ["O", "2i", 0.3064, 0.4901, 0.3045], ["O", "2i", 0.4034, 0.2128, 0.9025]], "relaxed_in": "r²SCAN", "starting_structure": "a calculated one from the Materials Cloud three-dimensional crystals database, as copied in the data set Massive Atomic Diversity"}, "values": {"band_gap_eV": 5.55, "gap_type": "direct", "valence_top_at": "Γ", "conduction_bottom_at": "Γ", "least_direct_gap_eV": 5.55, "band_gap_with_spin_orbit_eV": 5.54}, "ground_state": {"method": "r²SCAN", "program": "dft", "energy_above_hull_meV_per_atom": 0, "band_gap_eV": 4.22, "magnetic_order": "none"}, "notes_on_the_results": {"notes": ["The valence bands are as high at a point near k = (0.39, 0.39, 0.36), to within 0.01 eV.", "The gap with spin–orbit coupling is HSE06's, less the 0.01 eV that the coupling takes from the gap in r²SCAN on this structure."], "on_the_method": {"known_error": "In our tests on crystals other than halides to which it gave 4 to 6 eV, HSE06 missed 14 measured band gaps by 0.4 eV on average, nearly always too narrow, and 28 edges of absorption by as much, either way."}}, "run_times": {"this_property": ["HSE06 single point with band energies (24 atoms, 24 k-points, bands at 6 k-points): 27 s on 16 vCPUs (AMD EPYC).", "r²SCAN+SOC single point with band energies (24 atoms, 48 k-points, with a search for the band edges over many further k-points): 19 s on 16 vCPUs (AMD EPYC).", "Together these used 12 vCPU-minutes.", "Of these, the runs added for a study of the band edges with spin–orbit coupling (methods run: r²SCAN+SOC) used 5.1 vCPU-minutes.", "A calculation may also rest on runs that weren't added for it."]}}